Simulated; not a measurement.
{"formula": "Ni2Pt8Ga", "space_group": "C2/m", "property": "magnetocrystalline anisotropy and orbital moments", "method": {"name": "r²SCAN with spin–orbit coupling, in the projected form, by second variation, summed by tetrahedra", "program": "dft", "known_error": "On 20 ferromagnetic metals in our tests, given their measured structures and orders, it had the measured easy direction for 16 and the anisotropy constant within a factor of two for 10, but another order can reverse its sign. r²SCAN has no unique form for spins that can tilt. On 60 random magnets with small cells, in the DFT code but with smearing, older PAW data and coarser k-meshes, the spin–orbit part in its multicollinear form, which we trust less, differed from the projected form's by a median of 21%, and had the other sign for 6. In the projected form, second variation came within 10% of self-consistent runs for 56 of the 58 of those that had both."}, "notes": ["The anisotropy field is 2K/M, the magnetic hardness is √(K/μ₀M²), and the bound on the energy product is for a coercivity as large as that field.", "With so heavy an element, second variation can be a third off a self-consistent result.", "The anisotropy is for 0 K, and includes the dipolar energy. We haven't tested the orbital moments against measurements.", "An element's sites are numbered as they come in the structure.", "The remaining notes are on the crystal's structure and ground state.", "r²SCAN can give a metal moments that are too large, or that the real one lacks, and can choose the wrong order."], "values": {"anisotropy_constant_MJ_per_m3": 2.69, "anisotropy_energy_meV_per_magnetic_atom": 1.3, "easy_axis": "b", "hard_axis": "[0.01 0 1]", "direction_is_clear_of_the_k_point_error": true, "anisotropy_field_T": 26, "magnetic_hardness_parameter": 7.03, "bound_on_the_energy_product_kJ_per_m3": 14, "spin_magnetisation_T": 0.26, "orbital_moments_μB": {"spins along b": {"Ni": 0.008, "Pt1": 0.053, "Pt2": 0.045, "Pt3": 0.056, "Pt4": 0.029}, "spins along [1 0 0.56]": {"Ni": 0.019, "Pt1": 0.065, "Pt2": 0.046, "Pt3": 0.059, "Pt4": 0.019}}}, "structure": {"cell": {"a": 13.829, "b": 3.924, "c": 6.104, "beta": 105.78}, "sites": [["Ni", "4i", 0.2751, 0, 0.3613], ["Pt", "4i", 0.0973, 0, 0.4566], ["Pt", "4i", 0.18, 0, 0.9235], ["Pt", "4i", 0.355, 0, 0.7974], ["Pt", "4i", 0.4547, 0, 0.2685], ["Ga", "2a", 0, 0, 0]], "relaxed_in": "r²SCAN", "starting_structure": "a calculated one from the Alexandria database"}, "ground_state": {"method": "r²SCAN", "program": "dft", "energy_above_hull_meV_per_atom": 54, "magnetic_order": "ferromagnetic"}, "notes_on_the_results": {"notes": ["Spin–orbit coupling is added to the collinear state by second variation. In r²SCAN the spin moments within atomic spheres are Ni 1.08, Pt1 0.23, Pt2 0.18, Pt3 0.27, Pt4 0.15 μB.", "The easiest direction is b. Spins along [1 0 0.56] cost 1.34 meV per magnetic atom more, and along [0.01 0 1], the hardest, 1.75. The barrier between the first two is K = 2.69 MJ/m³, to within about 0.11 from the k-points and how they are summed.", "In meV per magnetic atom, the energy along [1 0 0.56] less that along b is made of +1.36 from spin–orbit coupling in second variation with smearing, −0.03 from removing the smearing and +0.00 from the dipolar fields between the atoms (without a sample's shape). Half the change in each element's spin–orbit energy is Ni −0.14, Pt +1.36, Ga +0.00. That splits what two elements cause together equally between them, and would add up to the first part if second order were exact.", "Orbital moments are means over a site's atoms, projected on orthogonalised (Löwdin) atomic orbitals, in second variation, and positive where parallel to the atom's spin.", "The dipolar part is summed over the spin density of the run without spin–orbit coupling. It leaves out each atom's field on itself, taking an atom to be all the points that lie nearest to it.", "In its projected form, r²SCAN sees the spin density only along the direction that is being tested, so a tilt of the spins away from that direction has no exchange field.", "The finest k-mesh has 7,290 points. The directions' energies are summed on it by tetrahedra, which have no smearing but converge more slowly with the k-mesh. The density, the spin and orbital moments and the elements' shares have a Gaussian smearing of 0.1 eV. The PAW data and the cutoff, of 627 eV, are the defaults of the DFT code."]}, "run_times": {"this_property": ["r²SCAN single point (11 atoms, 270 k-points, spin-polarised): 44 s on 8 vCPUs (Intel Xeon).", "NumPy and SciPy, dipolar sum over the spin density: 5 s on 8 vCPUs (Intel Xeon).", "r²SCAN single point with force-theorem magnetic anisotropy, continued from the converged state, 2 runs (11 atoms, 270 k-points, spin-polarised): 7.0 min (2,160-point k-mesh for the non-self-consistent bands) and 19 min (7,290-point k-mesh for the non-self-consistent bands) on 8 vCPUs (Intel Xeon).", "Together these used 3.6 vCPU-hours."]}}